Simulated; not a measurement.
{"formula": "CaBiO(PO4)", "space_group": "P-1", "property": "band gap under pressure", "method": {"name": "r²SCAN, from cells of slightly less and more volume with the shape and atoms relaxed, at 0 K", "program": "dft", "known_error": "In our tests of r²SCAN on nine mostly stiff crystals without moments, the gap's dE/d ln V was on average 1.0 eV from the measured one and its dE/dP 7 meV per GPa, though a soft crystal's error per GPa can be many times that."}, "notes": ["The slopes leave out spin–orbit coupling, which can change them.", "The remaining notes are on the crystal's structure and ground state.", "With spin–orbit coupling a gap in r²SCAN is usually too narrow, so it needn't be nearer the real one than the gap without."], "caution": "Some of these results are doubtful; see the notes after them.", "values": {"gap_slope_with_pressure_meV_per_GPa": 10.3, "gap_slope_with_log_volume_eV": -0.55, "least_direct_gap_slope_with_log_volume_eV": -0.17, "hydrostatic_bulk_modulus_GPa": 53.0}, "structure": {"cell": {"a": 5.569, "b": 6.676, "c": 6.923, "alpha": 106.25, "beta": 108.14, "gamma": 101.09}, "sites": [["Ca", "2i", 0.1677, 0.1047, 0.3208], ["Bi", "2i", 0.3918, 0.7286, 0.9488], ["P", "2i", 0.2009, 0.6671, 0.3808], ["O", "2i", 0.0202, 0.2307, 0.6075], ["O", "2i", 0.0869, 0.4234, 0.2302], ["O", "2i", 0.2484, 0.9991, 0.9628], ["O", "2i", 0.3775, 0.8036, 0.2984], ["O", "2i", 0.39, 0.6886, 0.6078]], "relaxed_in": "r²SCAN", "starting_structure": "a guess, made by putting other elements into another crystal's structure, and relaxing or resizing it with learned potentials"}, "ground_state": {"method": "r²SCAN", "program": "dft", "energy_above_hull_meV_per_atom": 0, "band_gap_eV": 4.12, "band_gap_with_spin_orbit_eV": 3.78, "magnetic_order": "none"}, "notes_on_the_results": {"notes": ["With 2% less and more volume (steps of 0.02 in ln V), and the shape and atoms relaxed, the pressure changes by +1.12 and −1.00 GPa, which is a bulk modulus of 53.0 GPa. Each 1% of volume changes a by 0.45%, b by 0.25% and c by 0.26%, and the angles too.", "The r²SCAN gap changes by +14 meV when squeezed and by −8 meV when stretched, so dE/d ln V is −0.55 eV and dE/dP is 10.3 meV per GPa. The two sides differ, so that slope is rough.", "The least direct gap changes by +4 meV when squeezed and by −3 meV when stretched, so its dE/d ln V is −0.17 eV and its dE/dP is 3.2 meV per GPa.", "A slope of under 1 eV in the volume is within the method's error, so even its sign is unsure.", "The remaining notes are on the crystal's structure and ground state.", "Without spin–orbit coupling, a wide gap in r²SCAN of an oxide of Bi is typically within about 10% of the measured edge of absorption."]}, "run_times": {"this_property": ["r²SCAN relaxation in a fixed cell, 11 runs (16 atoms, 200 k-points): from 19 s (2 steps) to 72 s (6 steps) on 16 vCPUs (AMD EPYC), summing to 7.3 min.", "r²SCAN single point with band energies, 3 runs (16 atoms, 48 k-points, bands at 79 k-points): 9 to 10 s each on 16 vCPUs (AMD EPYC), summing to 28 s.", "Together these used 2.1 vCPU-hours."]}}